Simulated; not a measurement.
{"series": "on Si(100)-(2×1), with one H on each dimer atom: Si(nPr)L₃ binds at Si–H and loses L as HL", "what_changes": "the ligand L", "about": "These values are gathered from the members' own records, and the series may have further members that aren't given here. A pair of members is compared in the methods that have both. The methods disagree on it if two put it in opposite orders, each by more than any stated margin, and it's otherwise too close to tell if one is within that margin. Signs are counted likewise. A percentage is null where the mean size is within the margin. Agreement between methods doesn't show that they're right.", "quantities": [{"quantity": "the barrier from the lowest earlier minimum on the surface to the saddle, in eV", "methods_and_checks": [{"for": ["Cl"], "about": "Plane-wave PAW DFT on slabs in the DFT code, with no zero-point terms. A learned potential proposed the structures, r²SCAN+rVV10 converged them, and any other method is a single point on those. This sort of step hasn't been checked against measurements. Where 17 of our saddles' energies from the gas were set against experiments, mostly for small molecules on silicon and metals, r²SCAN+rVV10 was off by 0.38 eV on average (70% of their mean size), and too low in 16. On the same structures the error was 0.30 eV (55%) in rev-vdW-DF2, 0.28 eV (51%) in RPBE. RPBE has no dispersion term, so can put a state that dispersion binds, as it does a large adsorbed molecule, far too high. The methods' agreement is therefore also counted without it. A value “on a cluster” is a hybrid's on the slab, corrected to the named method on a cluster that is cut from it, and so isn't independent of that hybrid's."}, {"for": ["OMe"], "about": "Plane-wave PAW DFT on slabs in the DFT code, with no zero-point terms. A learned potential proposed the structures, r²SCAN+rVV10 converged them, and any other method is a single point on those. This sort of step hasn't been checked against measurements. Where 17 of our saddles' energies from the gas were set against experiments, mostly for small molecules on silicon and metals, r²SCAN+rVV10 was off by 0.38 eV on average (70% of their mean size), and too low in 16. On the same structures the error was 0.30 eV (55%) in rev-vdW-DF2, 0.28 eV (51%) in RPBE. RPBE has no dispersion term, so can put a state that dispersion binds, as it does a large adsorbed molecule, far too high. The methods' agreement is therefore also counted without it."}], "members": [{"member": "Cl", "note": "Its own record lists a doubt.", "r²SCAN+rVV10": 1.85, "CCSD(T) on a cluster": 2.03, "HSE06-D3(BJ)": 1.82, "rev-vdW-DF2": 1.7, "RPBE": 2.48, "ωB97M-V": 2.0}, {"member": "OMe", "r²SCAN+rVV10": 1.87, "HSE06-D3(BJ)": 1.77, "rev-vdW-DF2": 1.81, "RPBE": 2.26, "ωB97M-V": 1.97}], "agreement": {"margin": 0.03, "all methods but CCSD(T) on a cluster and RPBE": {"on_each_member's_sign": {"agree": 2, "disagree": 0}, "on_each_pair's_order": {"agree": 0, "disagree": 1}}, "all methods": {"on_each_member's_sign": {"agree": 2, "disagree": 0}, "on_each_pair's_order": {"agree": 0, "disagree": 1}}, "HSE06-D3(BJ) against r²SCAN+rVV10": {"on_each_member's_sign": {"agree": 2, "disagree": 0}, "on_each_pair's_order": {"agree": 0, "disagree": 0, "too_close_to_tell": 1}, "mean_difference": -0.065, "mean_absolute_difference_as_percent_of_the_mean_size": 3.5, "mean_absolute_difference_in_changes_between_members_as_percent_of_their_mean_size": null}, "rev-vdW-DF2 against r²SCAN+rVV10": {"on_each_member's_sign": {"agree": 2, "disagree": 0}, "on_each_pair's_order": {"agree": 0, "disagree": 0, "too_close_to_tell": 1}, "mean_difference": -0.105, "mean_absolute_difference_as_percent_of_the_mean_size": 5.6, "mean_absolute_difference_in_changes_between_members_as_percent_of_their_mean_size": null}, "ωB97M-V against r²SCAN+rVV10": {"on_each_member's_sign": {"agree": 2, "disagree": 0}, "on_each_pair's_order": {"agree": 0, "disagree": 0, "too_close_to_tell": 1}, "mean_difference": 0.125, "mean_absolute_difference_as_percent_of_the_mean_size": 6.7, "mean_absolute_difference_in_changes_between_members_as_percent_of_their_mean_size": null}, "RPBE against r²SCAN+rVV10": {"on_each_member's_sign": {"agree": 2, "disagree": 0}, "on_each_pair's_order": {"agree": 0, "disagree": 0, "too_close_to_tell": 1}, "mean_difference": 0.51, "mean_absolute_difference_as_percent_of_the_mean_size": 27.4, "mean_absolute_difference_in_changes_between_members_as_percent_of_their_mean_size": null}}}, {"quantity": "the largest rise on the whole way from the reactants to the products, any desorption included, in eV", "methods_and_checks": [{"for": ["Cl"], "about": "Plane-wave PAW DFT on slabs in the DFT code, with no zero-point terms. A learned potential proposed the structures, r²SCAN+rVV10 converged them, and any other method is a single point on those. This sort of step hasn't been checked against measurements. Where 17 of our saddles' energies from the gas were set against experiments, mostly for small molecules on silicon and metals, r²SCAN+rVV10 was off by 0.38 eV on average (70% of their mean size), and too low in 16. On the same structures the error was 0.30 eV (55%) in rev-vdW-DF2, 0.28 eV (51%) in RPBE. RPBE has no dispersion term, so can put a state that dispersion binds, as it does a large adsorbed molecule, far too high. The methods' agreement is therefore also counted without it. A value “on a cluster” is a hybrid's on the slab, corrected to the named method on a cluster that is cut from it, and so isn't independent of that hybrid's."}, {"for": ["OMe"], "about": "Plane-wave PAW DFT on slabs in the DFT code, with no zero-point terms. A learned potential proposed the structures, r²SCAN+rVV10 converged them, and any other method is a single point on those. This sort of step hasn't been checked against measurements. Where 17 of our saddles' energies from the gas were set against experiments, mostly for small molecules on silicon and metals, r²SCAN+rVV10 was off by 0.38 eV on average (70% of their mean size), and too low in 16. On the same structures the error was 0.30 eV (55%) in rev-vdW-DF2, 0.28 eV (51%) in RPBE. RPBE has no dispersion term, so can put a state that dispersion binds, as it does a large adsorbed molecule, far too high. The methods' agreement is therefore also counted without it."}], "members": [{"member": "Cl", "note": "Its own record lists a doubt.", "r²SCAN+rVV10": 1.85, "CCSD(T) on a cluster": 2.03, "HSE06-D3(BJ)": 1.82, "rev-vdW-DF2": 1.7, "RPBE": 2.72, "ωB97M-V": 2.0}, {"member": "OMe", "r²SCAN+rVV10": 1.87, "HSE06-D3(BJ)": 1.77, "rev-vdW-DF2": 1.81, "RPBE": 2.61, "ωB97M-V": 1.97}], "agreement": {"margin": 0.03, "all methods but CCSD(T) on a cluster and RPBE": {"on_each_member's_sign": {"agree": 2, "disagree": 0}, "on_each_pair's_order": {"agree": 0, "disagree": 1}}, "all methods": {"on_each_member's_sign": {"agree": 2, "disagree": 0}, "on_each_pair's_order": {"agree": 0, "disagree": 1}}, "HSE06-D3(BJ) against r²SCAN+rVV10": {"on_each_member's_sign": {"agree": 2, "disagree": 0}, "on_each_pair's_order": {"agree": 0, "disagree": 0, "too_close_to_tell": 1}, "mean_difference": -0.065, "mean_absolute_difference_as_percent_of_the_mean_size": 3.5, "mean_absolute_difference_in_changes_between_members_as_percent_of_their_mean_size": null}, "rev-vdW-DF2 against r²SCAN+rVV10": {"on_each_member's_sign": {"agree": 2, "disagree": 0}, "on_each_pair's_order": {"agree": 0, "disagree": 0, "too_close_to_tell": 1}, "mean_difference": -0.105, "mean_absolute_difference_as_percent_of_the_mean_size": 5.6, "mean_absolute_difference_in_changes_between_members_as_percent_of_their_mean_size": null}, "ωB97M-V against r²SCAN+rVV10": {"on_each_member's_sign": {"agree": 2, "disagree": 0}, "on_each_pair's_order": {"agree": 0, "disagree": 0, "too_close_to_tell": 1}, "mean_difference": 0.125, "mean_absolute_difference_as_percent_of_the_mean_size": 6.7, "mean_absolute_difference_in_changes_between_members_as_percent_of_their_mean_size": null}, "RPBE against r²SCAN+rVV10": {"on_each_member's_sign": {"agree": 2, "disagree": 0}, "on_each_pair's_order": {"agree": 0, "disagree": 0, "too_close_to_tell": 1}, "mean_difference": 0.805, "mean_absolute_difference_as_percent_of_the_mean_size": 43.3, "mean_absolute_difference_in_changes_between_members_as_percent_of_their_mean_size": null}}}, {"quantity": "the saddle's energy from the gas, in eV", "methods_and_checks": [{"for": ["Cl"], "about": "Plane-wave PAW DFT on slabs in the DFT code, with no zero-point terms. A learned potential proposed the structures, r²SCAN+rVV10 converged them, and any other method is a single point on those. This sort of step hasn't been checked against measurements. Where 17 of our saddles' energies from the gas were set against experiments, mostly for small molecules on silicon and metals, r²SCAN+rVV10 was off by 0.38 eV on average (70% of their mean size), and too low in 16. On the same structures the error was 0.30 eV (55%) in rev-vdW-DF2, 0.28 eV (51%) in RPBE. RPBE has no dispersion term, so can put a state that dispersion binds, as it does a large adsorbed molecule, far too high. The methods' agreement is therefore also counted without it. A value “on a cluster” is a hybrid's on the slab, corrected to the named method on a cluster that is cut from it, and so isn't independent of that hybrid's."}, {"for": ["OMe"], "about": "Plane-wave PAW DFT on slabs in the DFT code, with no zero-point terms. A learned potential proposed the structures, r²SCAN+rVV10 converged them, and any other method is a single point on those. This sort of step hasn't been checked against measurements. Where 17 of our saddles' energies from the gas were set against experiments, mostly for small molecules on silicon and metals, r²SCAN+rVV10 was off by 0.38 eV on average (70% of their mean size), and too low in 16. On the same structures the error was 0.30 eV (55%) in rev-vdW-DF2, 0.28 eV (51%) in RPBE. RPBE has no dispersion term, so can put a state that dispersion binds, as it does a large adsorbed molecule, far too high. The methods' agreement is therefore also counted without it."}], "members": [{"member": "Cl", "note": "Its own record lists a doubt.", "r²SCAN+rVV10": 1.48, "CCSD(T) on a cluster": 1.57, "HSE06-D3(BJ)": 1.28, "rev-vdW-DF2": 1.31, "RPBE": 2.72, "ωB97M-V": 1.52}, {"member": "OMe", "r²SCAN+rVV10": 1.38, "HSE06-D3(BJ)": 1.14, "rev-vdW-DF2": 1.3, "RPBE": 2.61, "ωB97M-V": 1.36}], "agreement": {"margin": 0.03, "all methods but CCSD(T) on a cluster and RPBE": {"on_each_member's_sign": {"agree": 2, "disagree": 0}, "on_each_pair's_order": {"agree": 0, "disagree": 0, "too_close_to_tell": 1}}, "all methods": {"on_each_member's_sign": {"agree": 2, "disagree": 0}, "on_each_pair's_order": {"agree": 0, "disagree": 0, "too_close_to_tell": 1}}, "HSE06-D3(BJ) against r²SCAN+rVV10": {"on_each_member's_sign": {"agree": 2, "disagree": 0}, "on_each_pair's_order": {"agree": 1, "disagree": 0}, "mean_difference": -0.22, "mean_absolute_difference_as_percent_of_the_mean_size": 15.4, "mean_absolute_difference_in_changes_between_members_as_percent_of_their_mean_size": 40.0}, "rev-vdW-DF2 against r²SCAN+rVV10": {"on_each_member's_sign": {"agree": 2, "disagree": 0}, "on_each_pair's_order": {"agree": 0, "disagree": 0, "too_close_to_tell": 1}, "mean_difference": -0.125, "mean_absolute_difference_as_percent_of_the_mean_size": 8.7, "mean_absolute_difference_in_changes_between_members_as_percent_of_their_mean_size": 90.0}, "ωB97M-V against r²SCAN+rVV10": {"on_each_member's_sign": {"agree": 2, "disagree": 0}, "on_each_pair's_order": {"agree": 1, "disagree": 0}, "mean_difference": 0.01, "mean_absolute_difference_as_percent_of_the_mean_size": 2.1, "mean_absolute_difference_in_changes_between_members_as_percent_of_their_mean_size": 60.0}, "RPBE against r²SCAN+rVV10": {"on_each_member's_sign": {"agree": 2, "disagree": 0}, "on_each_pair's_order": {"agree": 1, "disagree": 0}, "mean_difference": 1.24, "mean_absolute_difference_as_percent_of_the_mean_size": 86.4, "mean_absolute_difference_in_changes_between_members_as_percent_of_their_mean_size": 10.0}}}, {"quantity": "the adsorption energy, in eV", "methods_and_checks": [{"for": ["Cl"], "about": "Plane-wave PAW DFT on slabs in the DFT code, with no zero-point terms. A learned potential proposed the structures, r²SCAN+rVV10 converged them, and any other method is a single point on those. This sort of step hasn't been checked against measurements. Where 17 of our saddles' energies from the gas were set against experiments, mostly for small molecules on silicon and metals, r²SCAN+rVV10 was off by 0.38 eV on average (70% of their mean size), and too low in 16. On the same structures the error was 0.30 eV (55%) in rev-vdW-DF2, 0.28 eV (51%) in RPBE. RPBE has no dispersion term, so can put a state that dispersion binds, as it does a large adsorbed molecule, far too high. The methods' agreement is therefore also counted without it. A value “on a cluster” is a hybrid's on the slab, corrected to the named method on a cluster that is cut from it, and so isn't independent of that hybrid's."}, {"for": ["OMe"], "about": "Plane-wave PAW DFT on slabs in the DFT code, with no zero-point terms. A learned potential proposed the structures, r²SCAN+rVV10 converged them, and any other method is a single point on those. This sort of step hasn't been checked against measurements. Where 17 of our saddles' energies from the gas were set against experiments, mostly for small molecules on silicon and metals, r²SCAN+rVV10 was off by 0.38 eV on average (70% of their mean size), and too low in 16. On the same structures the error was 0.30 eV (55%) in rev-vdW-DF2, 0.28 eV (51%) in RPBE. RPBE has no dispersion term, so can put a state that dispersion binds, as it does a large adsorbed molecule, far too high. The methods' agreement is therefore also counted without it."}], "members": [{"member": "Cl", "note": "Its own record lists a doubt.", "r²SCAN+rVV10": -0.36, "CCSD(T) on a cluster": -0.46, "HSE06-D3(BJ)": -0.53, "rev-vdW-DF2": -0.39, "RPBE": 0.24, "ωB97M-V": -0.47}, {"member": "OMe", "r²SCAN+rVV10": -0.48, "HSE06-D3(BJ)": -0.63, "rev-vdW-DF2": -0.5, "RPBE": 0.35, "ωB97M-V": -0.6}], "agreement": {"margin": 0.03, "all methods but CCSD(T) on a cluster and RPBE": {"on_each_member's_sign": {"agree": 2, "disagree": 0}, "on_each_pair's_order": {"agree": 1, "disagree": 0}}, "all methods": {"on_each_member's_sign": {"agree": 0, "disagree": 2}, "on_each_pair's_order": {"agree": 0, "disagree": 1}}, "HSE06-D3(BJ) against r²SCAN+rVV10": {"on_each_member's_sign": {"agree": 2, "disagree": 0}, "on_each_pair's_order": {"agree": 1, "disagree": 0}, "mean_difference": -0.16, "mean_absolute_difference_as_percent_of_the_mean_size": 38.1, "mean_absolute_difference_in_changes_between_members_as_percent_of_their_mean_size": 16.7}, "rev-vdW-DF2 against r²SCAN+rVV10": {"on_each_member's_sign": {"agree": 2, "disagree": 0}, "on_each_pair's_order": {"agree": 1, "disagree": 0}, "mean_difference": -0.025, "mean_absolute_difference_as_percent_of_the_mean_size": 6.0, "mean_absolute_difference_in_changes_between_members_as_percent_of_their_mean_size": 8.3}, "ωB97M-V against r²SCAN+rVV10": {"on_each_member's_sign": {"agree": 2, "disagree": 0}, "on_each_pair's_order": {"agree": 1, "disagree": 0}, "mean_difference": -0.115, "mean_absolute_difference_as_percent_of_the_mean_size": 27.4, "mean_absolute_difference_in_changes_between_members_as_percent_of_their_mean_size": 8.3}, "RPBE against r²SCAN+rVV10": {"on_each_member's_sign": {"agree": 0, "disagree": 2}, "on_each_pair's_order": {"agree": 0, "disagree": 1}, "mean_difference": 0.715, "mean_absolute_difference_as_percent_of_the_mean_size": 170.2, "mean_absolute_difference_in_changes_between_members_as_percent_of_their_mean_size": 191.7}}}, {"quantity": "the reaction energy, in eV", "methods_and_checks": [{"for": ["Cl"], "about": "Plane-wave PAW DFT on slabs in the DFT code, with no zero-point terms. A learned potential proposed the structures, r²SCAN+rVV10 converged them, and any other method is a single point on those. This sort of step hasn't been checked against measurements. Where 17 of our saddles' energies from the gas were set against experiments, mostly for small molecules on silicon and metals, r²SCAN+rVV10 was off by 0.38 eV on average (70% of their mean size), and too low in 16. On the same structures the error was 0.30 eV (55%) in rev-vdW-DF2, 0.28 eV (51%) in RPBE. RPBE has no dispersion term, so can put a state that dispersion binds, as it does a large adsorbed molecule, far too high. The methods' agreement is therefore also counted without it. A value “on a cluster” is a hybrid's on the slab, corrected to the named method on a cluster that is cut from it, and so isn't independent of that hybrid's."}, {"for": ["OMe"], "about": "Plane-wave PAW DFT on slabs in the DFT code, with no zero-point terms. A learned potential proposed the structures, r²SCAN+rVV10 converged them, and any other method is a single point on those. This sort of step hasn't been checked against measurements. Where 17 of our saddles' energies from the gas were set against experiments, mostly for small molecules on silicon and metals, r²SCAN+rVV10 was off by 0.38 eV on average (70% of their mean size), and too low in 16. On the same structures the error was 0.30 eV (55%) in rev-vdW-DF2, 0.28 eV (51%) in RPBE. RPBE has no dispersion term, so can put a state that dispersion binds, as it does a large adsorbed molecule, far too high. The methods' agreement is therefore also counted without it."}], "members": [{"member": "Cl", "note": "Its own record lists a doubt.", "r²SCAN+rVV10": 0.51, "CCSD(T) on a cluster": 0.36, "HSE06-D3(BJ)": 0.21, "rev-vdW-DF2": 0.4, "RPBE": 1.11, "ωB97M-V": 0.41}, {"member": "OMe", "r²SCAN+rVV10": 0.62, "HSE06-D3(BJ)": 0.3, "rev-vdW-DF2": 0.5, "RPBE": 1.22, "ωB97M-V": 0.53}], "agreement": {"margin": 0.03, "all methods but CCSD(T) on a cluster and RPBE": {"on_each_member's_sign": {"agree": 2, "disagree": 0}, "on_each_pair's_order": {"agree": 1, "disagree": 0}}, "all methods": {"on_each_member's_sign": {"agree": 2, "disagree": 0}, "on_each_pair's_order": {"agree": 1, "disagree": 0}}, "HSE06-D3(BJ) against r²SCAN+rVV10": {"on_each_member's_sign": {"agree": 2, "disagree": 0}, "on_each_pair's_order": {"agree": 1, "disagree": 0}, "mean_difference": -0.31, "mean_absolute_difference_as_percent_of_the_mean_size": 54.9, "mean_absolute_difference_in_changes_between_members_as_percent_of_their_mean_size": 18.2}, "rev-vdW-DF2 against r²SCAN+rVV10": {"on_each_member's_sign": {"agree": 2, "disagree": 0}, "on_each_pair's_order": {"agree": 1, "disagree": 0}, "mean_difference": -0.115, "mean_absolute_difference_as_percent_of_the_mean_size": 20.4, "mean_absolute_difference_in_changes_between_members_as_percent_of_their_mean_size": 9.1}, "ωB97M-V against r²SCAN+rVV10": {"on_each_member's_sign": {"agree": 2, "disagree": 0}, "on_each_pair's_order": {"agree": 1, "disagree": 0}, "mean_difference": -0.095, "mean_absolute_difference_as_percent_of_the_mean_size": 16.8, "mean_absolute_difference_in_changes_between_members_as_percent_of_their_mean_size": 9.1}, "RPBE against r²SCAN+rVV10": {"on_each_member's_sign": {"agree": 2, "disagree": 0}, "on_each_pair's_order": {"agree": 1, "disagree": 0}, "mean_difference": 0.6, "mean_absolute_difference_as_percent_of_the_mean_size": 106.2, "mean_absolute_difference_in_changes_between_members_as_percent_of_their_mean_size": 0.0}}}]}